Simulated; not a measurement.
{"formula": "ZrNiGa", "space_group": "P-62m", "property": "orbital make-up of the electronic states", "method": {"name": "r²SCAN, with Löwdin's projections of the states", "program": "our DFT code", "known_error": "In our tests on 61 crystals, our DFT code and VASP agreed within 0.05 eV on a centre and 1 point on a share nine times in ten, but another choice of orbitals often changes a share by 10 to 60% of itself, and typically moves a centre by 0.1 eV, or by 0.3 for an early metal's d and 0.7 for a metal's p."}, "notes": ["Our DFT code projects the states on free atoms' orbitals, made orthogonal by Löwdin's method, and our own script averages over energy, so counts and shares are approximate.", "A shell's centre is the mean energy of the middle 80% of its filled states, over all its element's atoms, and its marks are the means around their 10% and 90% points. Its count includes its share of the bonds, so a formally empty shell has one too.", "Energies are from the Fermi level, and states are counted down to −12 eV, or −17 for Zr 4d, Ga 4s and Ga 4p. A shell may have gaps between its marks, so its centre is a mean and needn't be a level. Weight in a distant band can pull a mark far out, and the centre too.", "Densities of states are of both spins, and are converged to about 5%, except beside narrow peaks and in dips. Those at the Fermi level are averaged over about 0.1 eV, so beside a steep edge they take in its tail.", "The rest of the states lies in shells that aren't named, such as most elements' outer s, or in no orbital, as between the atoms. Most metals' empty p shells aren't projected on, so their neighbours' counts and shares take in part of that weight."], "values": {"filled_shells": {"Zr 4d": {"electrons_per_atom": 3.1, "centre_eV": -2.47, "lower_mark_eV": -5.6, "upper_mark_eV": -0.5}, "Ni 3d": {"electrons_per_atom": 8.8, "centre_eV": -2.38, "lower_mark_eV": -3.4, "upper_mark_eV": -1.3}, "Ga 4s": {"electrons_per_atom": 1.1, "centre_eV": -7.05, "lower_mark_eV": -9.1, "upper_mark_eV": -3.2}, "Ga 4p": {"electrons_per_atom": 2.5, "centre_eV": -2.99, "lower_mark_eV": -6.3, "upper_mark_eV": -0.7}}, "states_at_the_fermi_level_per_eV_per_atom": 0.29, "mean_states_per_eV_per_atom_in_ranges_from_the_fermi_level": {"−1.5 to 0 eV": 0.66, "−0.3 to 0 eV": 0.43, "0 to 0.3 eV": 0.34, "0 to 1.5 eV": 0.6}, "shares_at_the_fermi_level_percent": {"Zr 4d": 46, "Ni 3d": 28, "Ga 4p": 14, "Ga 4s": 1, "the rest": 11}, "states_at_the_fermi_level_per_eV_per_atom_of_its_element": {"Zr 4d": 0.4, "Ni 3d": 0.24, "Ga 4s": 0.011, "Ga 4p": 0.12}}, "structure": {"cell": {"a": 6.851, "c": 3.442}, "sites": [["Zr", "3f", 0.4032, 0, 0], ["Ni", "1a", 0, 0, 0], ["Ni", "2d", "1/3", "2/3", 0.5], ["Ga", "3g", 0.7416, 0, 0.5]], "relaxed_in": "r²SCAN", "starting_structure": "a calculated one from the Materials Project"}, "ground_state": {"method": "r²SCAN", "program": "our DFT code", "energy_above_hull_meV_per_atom": 0, "magnetic_order": "none"}, "notes_on_the_results": {"notes": ["Within 1.5 eV of the Fermi level the density of states, per eV and atom and averaged over about 0.1 eV, is highest (0.96) at the lower end of that range. Within 1.5 eV of the Fermi level it is lowest (0.29) at the Fermi level."]}, "run_times": {"this_property": ["Our DFT code, r²SCAN single point with density of states (9 atoms, 360 k-points, 2,299-point k-mesh for the density of states): 2.0 min on 4 vCPUs (AMD EPYC)."]}}